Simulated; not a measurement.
{"formula": "V2AlC", "space_group": "P6_3/mmc", "property": "the thermal expansion, the Grüneisen parameter, and the volume and bulk modulus when warm", "method": {"name": "quasi-harmonic phonons, starting from the crystal as relaxed in r²SCAN", "program": "The DFT code; the learned potential PET-OMAD; the learned potential PET-MAD; the learned potential PET-OMat", "settings": {"functional": "PBEsol", "axes": false}, "run_in": "PBEsol", "by_quantity": ["bulk modulus: PBEsol, Reuss's bound at 300 K, on the crystal relaxed again in that", "Grüneisen parameter: PBEsol, quasi-harmonic to first order, at 300 K, on the crystal relaxed again in that", "heat capacity: PBEsol, quasi-harmonic to first order, at constant pressure, with the electrons' part, if any, at 300 K, on the crystal relaxed again in that", "linear thermal expansion: PBEsol, quasi-harmonic to first order, at 300 K, on the crystal relaxed again in that; a mean over directions", "mean linear thermal expansion: PBEsol, quasi-harmonic to first order, on the crystal relaxed again in that; a mean over directions"], "in_general": "Phonons at a few wavevectors are calculated with the crystal pulled and pushed, after relaxing it in the chosen functional. Grüneisen's relation gives the expansion, at the volume of 0 K. Further anharmonicity and magnetic disorder are left out. For 50 simple crystals at 300 K, PBEsol and r²SCAN were typically 5–10% off measurement, and one time in ten a quarter off (Adachi, 2009; Corruccini and Gniewek, 1961; others). The DFT code gives the forces and stresses. Our own scripts take the compliance and the phonons by finite differences, and sum over the modes. Learned potentials, on structures that they relaxed, usually guide the choice of wavevectors and swelling.", "caveats": ["Learned potentials only chose its wavevectors and screened its stability.", "This first-order formula was chosen here over the full quasi-harmonic one because it matched measured expansions better, and this crystal may have been among those compared."]}, "structure": {"cell": {"a": 2.885, "c": 13.116}, "sites": [["V", "4f", "1/3", "2/3", 0.5856], ["Al", "2c", "1/3", "2/3", 0.25], ["C", "2a", 0, 0, 0]], "relaxed_in": "r²SCAN", "starting_structure": "a calculated one from the Materials Project"}, "values": {"mean_linear_thermal_expansion_at_300_K_by_PBEsol_in_10⁻⁶/K": 6.8, "mean_linear_thermal_expansion_from_300_to_1000_K_by_PBEsol_in_10⁻⁶/K": 8.2, "mean_Grüneisen_parameter_at_300_K_by_PBEsol": 1.35, "thermal_pressure_coefficient_at_300_K_by_PBEsol_in_MPa/K": 3.64, "Reuss_bulk_modulus_at_300_K_by_PBEsol_in_GPa": "176.7 (and 183.5 at 0 K without vibrations)", "heat_capacity_at_constant_pressure_at_300_K_by_PBEsol_in_J/(K·mol_of_atoms)": 19.4, "volume_at_300_K_with_vibrations_by_PBEsol_in_Å³_per_atom": "11.79 (and 11.68 without them)", "mean_linear_thermal_expansion_at_300_K_in_the_full_quasi-harmonic_approximation_by_PBEsol_in_10⁻⁶/K": 7.0, "share_of_the_positive_part_of_the_expansion_at_300_K_that_modes_with_a_negative_Grüneisen_parameter_cancel_by_PBEsol_in_%": 0}, "notes_on_the_results": {"notes": ["Thermal expansion, quasi-harmonic to first order, in the DFT code with PBEsol, after relaxing the crystal again in that method, to 11.68 Å³ per atom. The calculation is without spin, as the crystal had no moments in r²SCAN. The phonons are frozen waves at 2 special wavevectors, in supercells of up to 32 atoms, with the crystal pulled and pushed by up to 0.8%. The wavevectors were chosen by the learned potentials PET-OMAD and PET-MAD, which give 7.9 and 8.4 × 10⁻⁶/K for the mean coefficient, on structures that the potentials relaxed and DFT didn't. In our tests such a set typically missed a denser one's mean coefficient by 1%, and one time in ten by 4%.", "At 300 K the mean linear coefficient is 6.8 × 10⁻⁶/K. The mean coefficient is 2.3 at 100 K, 5.3 at 200 K, 7.5 at 400 K, 8.0 at 500 K, 8.5 at 700 K, 8.9 at 1000 K and 9.1 at 1300 K, and averages 8.2 from 300 to 1000 K. The modes and the stiffness are kept as at 0 K, so a real crystal's coefficient usually rises further when hot.", "At 300 K the coefficient is the mean Grüneisen parameter, 1.35, times the heat capacity, 2.71 J/(K cm³), over three times the bulk modulus, 178.9 GPa by Reuss's bound, all at the volume that zero-point motion gives at 0 K. The first two multiply to the thermal pressure coefficient, by which the pressure rises at fixed volume: 3.64 MPa/K. The full quasi-harmonic approximation, which lets the crystal soften as it swells and here, as a simplification, takes each frequency as a straight line in the strain, gives 7.0 × 10⁻⁶/K, which is no surer.", "The lowest third of the modes, at 218 cm⁻¹ on average and with 60% of their kinetic energy on V, have a Grüneisen parameter of 1.23, and add 2.5 × 10⁻⁶/K to the mean coefficient. For the middle third (305 cm⁻¹, 63% on V) those are 1.56 and 2.9, and for the highest (615 cm⁻¹, 69% on C) 1.17 and 1.3. In our test, a finer set of wavevectors typically moved such a parameter by under 0.1, but by up to 0.4, and a frequency by up to 6%. The electrons add 0.2 × 10⁻⁶/K to the mean coefficient. No mode at these wavevectors has a negative Grüneisen parameter.", "Zero-point motion changes the static crystal's volume by +0.66%, and warming to 300 K by a further +0.32%, which makes 11.79 Å³ per atom. That takes the bulk modulus from the static crystal's 183.5 GPa to 176.7. The heat capacity at 300 K is 19.2 J/(K·mol of atoms) at constant volume, and 19.4 at constant pressure. Of each, 0.4 is the electrons'.", "The calculated modes' frequencies follow, in cm⁻¹ at the volume of 0 K, with each one's Grüneisen parameter under an even pressure in brackets. At q = (1/4, 0, 0), which stands for 50.0% of the zone: 150 (0.79), 157 (0.87), 168 (1.34), 183 (1.55), 189 (1.12), 217 (1.08), 220 (1.81), 241 (1.44), 261 (1.31), 262 (1.04), 270 (1.13), 275 (1.27), 283 (1.82), 298 (1.42), 321 (1.77), 350 (2.09), 365 (1.27), 366 (1.61), 678 (1.03), 678 (1.02), 703 (0.90), 704 (0.91), 708 (0.93), 709 (0.93). At q = (1/4, 1/4, 0), which stands for 50.0% of the zone: 201 (0.79), 229 (1.28), 243 (1.46), 255 (1.10), 255 (1.37), 262 (1.41), 274 (1.70), 275 (1.11), 285 (1.72), 289 (1.47), 300 (1.26), 309 (1.01), 328 (1.68), 332 (1.92), 335 (1.83), 350 (1.87), 358 (1.59), 369 (1.41), 670 (1.08), 671 (1.07), 704 (0.98), 705 (0.97), 727 (1.03), 727 (1.02). Here q is in the reciprocal axes of the conventional cell.", "In DFT the crystal is stable at the wavevectors that were calculated, near the volume that zero-point motion gives it, and hasn't been tested elsewhere. The electrons are smeared by 0.25 eV, which can hide an instability that comes from states near the Fermi level. The crystal is stable throughout the zone in the learned potentials PET-OMAD, PET-MAD and PET-OMat, on structures that the potentials relaxed and DFT didn't. Left out are defects, melting and other changes of phase, and any anharmonicity beyond the modes' shift with strain."], "on_the_method": {"caveats": ["The wavevectors were chosen by the learned potentials PET-OMAD and PET-MAD, which give 7.9 and 8.4 × 10⁻⁶/K for the mean coefficient, on structures that the potentials relaxed and DFT didn't. In our tests such a set typically missed a denser one's mean coefficient by 1%, and one time in ten by 4%.", "For the middle third (305 cm⁻¹, 63% on V) those are 1.56 and 2.9, and for the highest (615 cm⁻¹, 69% on C) 1.17 and 1.3. In our test, a finer set of wavevectors typically moved such a parameter by under 0.1, but by up to 0.4, and a frequency by up to 6%."]}}, "run_times": {"this_calculation": ["PBEsol single point, 12 runs (8 atoms): from 6 s (128 k-points) to 11 s (1,156 k-points) on 4 vCPUs (Intel Xeon), summing to 1.9 min.", "PBEsol single point, 16 runs (32 atoms, 72 k-points): 14 to 43 s each on 16 vCPUs, summing to 6.6 min.", "PBEsol relaxation (8 atoms, 507 k-points, 6 steps): 10 s on 4 vCPUs (Intel Xeon).", "The learned potential PET-OMAD, relaxation, and quasi-harmonic phonons in supercells (8-atom unit cell): 82 s on 4 vCPUs (AMD EPYC).", "The learned potential PET-MAD, relaxation, and quasi-harmonic phonons in supercells (8-atom unit cell): 84 s on 4 vCPUs (AMD EPYC).", "The learned potential PET-OMat, relaxation, and quasi-harmonic phonons in supercells (8-atom unit cell): 82 s on 4 vCPUs (AMD EPYC).", "Together these used 2.2 vCPU-hours."]}}